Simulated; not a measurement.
{"formula": "In2S3", "space_group": "Cc", "property": "spin–orbit splittings at the band edges", "method": {"name": "r²SCAN with spin–orbit coupling", "program": "dft", "known_error": "In our tests on 11 semiconductors with no atom heavier than tellurium, r²SCAN's split-off energies were typically 5% under the measured ones (in Carrier and Wei, arXiv:cond-mat/0403409), while its gaps are usually too narrow, and its spin splittings have had only one test against measurement (Sakano et al., arXiv:1205.3005)."}, "notes": ["The bands, and so the gap, were made self-consistent with spin–orbit coupling, with no atom moved.", "The remaining notes are on the crystal's structure and ground state.", "The gap in r²SCAN+rVV10 is typically 20 to 30% too narrow, by our tests."], "values": {"r²SCAN_gap_without_the_coupling_eV": 1.55, "r²SCAN_gap_with_the_coupling_eV": 1.55, "valence_top_at": "Γ", "conduction_bottom_at": "Γ", "valence_spin_splitting_meV": 0, "valence_spin_splitting_coefficient_α_eV_Å": "under 0.05", "conduction_spin_splitting_meV": 0, "conduction_spin_splitting_coefficient_α_eV_Å": "under 0.05"}, "measured": ["Measured on In2S3 (β, I41/amd): band gap 2.0 eV (direct).", "Measured on In2S3 (beta, tetragonal, I41/amd): band gap 2.0 eV (single crystal, optical absorption).", "Measured on In2S3 (β, I41/amd): band gap 2.0 eV."], "structure": {"cell": {"a": 6.851, "b": 11.776, "c": 6.816, "beta": 109.52}, "sites": [["In", "4a", 0, 0.083, 0], ["In", "4a", 0.0281, 0.2594, 0.5038], ["S", "4a", 0.1298, 0.4236, 0.354], ["S", "4a", 0.1426, 0.2602, 0.8926], ["S", "4a", 0.167, 0.0824, 0.3885]], "relaxed_in": "r²SCAN+rVV10", "starting_structure": "a calculated one from the Alexandria database"}, "ground_state": {"method": "r²SCAN+rVV10", "program": "dft", "energy_above_hull_meV_per_atom": 67, "magnetic_order": "none"}, "notes_on_the_results": {"notes": ["Without the coupling, neither edge is a threefold level that lies clear of the other bands, so no split-off energy is given.", "Spins at the valence edge: the band's two branches lie within 1 meV of each other. Near Γ they have no splitting that is linear in k, or one with a coefficient under 0.05 eV Å. The fit gives about 0.019, which is too small to be resolved here.", "Spins at the conduction edge: the band's two branches lie within 1 meV of each other. Near Γ they have no splitting that is linear in k, or one with a coefficient under 0.05 eV Å. The fit gives about 0.019, which is too small to be resolved here.", "The remaining notes are on the crystal's structure and ground state.", "The crystal lies 67 meV per atom above another structure of this formula, a measured one (COD 4000813) in space group I4_1/amd."]}, "run_times": {"this_property": ["r²SCAN single point, 2 runs (10 atoms): 9 s (32 k-points) and 15 s (160 k-points) on 4 vCPUs (AMD EPYC).", "r²SCAN single point with band energies, 2 runs (10 atoms, 32 k-points): 10 s (bands at 5 k-points) and 18 s (bands at 68 k-points) on 4 vCPUs (AMD EPYC).", "r²SCAN+SOC single point with band energies (10 atoms, 32 k-points, with a search for the band edges over many further k-points): 31 s on 16 vCPUs (AMD EPYC).", "Together these used 12 vCPU-minutes."]}}